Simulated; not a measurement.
{"formula": "Ba4Zn2In", "space_group": "R-3m", "property": "plasma frequency and Fermi velocity", "method": {"name": "r²SCAN", "program": "The DFT code and BoltzTraP2 26.3.1", "known_error": "In our tests on 28 metals, its plasma frequencies missed the measured ones by 13% in the median and were mostly too high, most of all in the magnets Fe and FeSn, at 1.7 and 2.6 times the measured."}, "notes": ["BoltzTraP2 interpolated the bands from 213 irreducible k-points. The sums over the Fermi surface are at 300 K, without spin–orbit coupling. The plasma frequency is Drude's, unscreened. All electrons are taken to have one mean free path λ, which isn't calculated. Correlations that make electrons heavier are left out.", "These are the figures of the magnetic order that is given, and can change much with that order."], "caution": "The crystal's structure or ground state is in some doubt; see the notes after the results.", "structure": {"cell": {"a": 5.876, "c": 28.537}, "sites": [["Ba", "6c", 0, 0, 0.1244], ["Ba", "6c", 0, 0, 0.3764], ["Zn", "6c", 0, 0, 0.2517], ["In", "3a", 0, 0, 0]], "relaxed_in": "r²SCAN", "starting_structure": "a calculated one from the Alexandria database"}, "values": {"plasma_frequency_eV": 2.22, "rms_fermi_velocity_1e5_m_per_s": 3.04, "resistivity_times_mean_free_path_1e-16_ohm_m2": 33.6, "lowest_plasma_frequency_eV": 2.14, "highest_plasma_frequency_eV": 2.26, "resistivity_times_mean_free_path_along_best_axis_1e-16_ohm_m2": 32.1, "resistivity_times_mean_free_path_along_worst_axis_1e-16_ohm_m2": 37.2, "spin_polarisation_of_current_percent": -12}, "ground_state": {"method": "r²SCAN", "program": "dft", "energy_above_hull_meV_per_atom": 73, "magnetic_order": "ferromagnetic", "kind_of_order_is_decided_in_this_method": false}, "notes_on_the_results": {"notes": ["The plasma frequency is 2.26 eV in the ab plane and 2.14 along c, with a root mean square of 2.22.", "The resistivity times λ is 32.1 × 10⁻¹⁶ Ω m² in the ab plane and 37.2 along c, with a harmonic mean of 33.6.", "The mean plasma frequency is 1.47 eV for the majority spin and 1.67 eV for the minority spin, which add in squares. In these sums the two spins have 0.56 and 0.27 states per eV and atom, with root-mean-square velocities of 2.45 and 4.03 × 10⁵ m/s. With one relaxation time, the current's spin polarisation is 12%, in favour of the minority spin.", "The remaining notes are on the crystal's structure and ground state.", "The magnetic order is undecided, since the lowest states are too close to rank with confidence. DFT often gives a metal weak moments that the real one lacks, so this one's may not be real."]}, "run_times": {"this_property": ["r²SCAN single point with band energies, 5 runs (7 atoms, 338 k-points, spin-polarised): from 21 s (bands at 35 k-points) to 42 s (bands at 320 k-points) on 16 vCPUs (AMD EPYC), summing to 2.5 min.", "BoltzTraP2, band interpolation and Boltzmann transport, 3 runs (7 atoms, 11 bands): from 4 s (98 irreducible k-points) to 5 s (213 irreducible k-points) on 4 vCPUs (AMD EPYC), summing to 14 s.", "Together these used 41 vCPU-minutes."]}}